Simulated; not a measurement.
{"step": "(CH3)3CNH2* → CH3C(CH2)(CH3)NH2* + H*", "covered_by": "dmbd*, 2 in the cell, or 1.3 a nm²", "abbreviations": {"dmbd": "2,3-dimethylbutadiene, C6H10"}, "face": "Ru(0001)", "about": "Part of a network of reactions for the thermal atomic layer deposition of Ru on itself. The slab was cut from the crystal at rev-vdW-DF2's lattice (a = 2.711, c = 4.276 Å), and is 6.4 Å thick, with its lowest 50% of atoms held. In rev-vdW-DF2's tests of this slab with Cl, CO and an adatom, a finer k-mesh than the energies' moved an energy of adsorption by up to 0.01 eV (0.5%), a wider cell (where the site was the same) by 0.01 eV (0.6%), and more held layers by 0.07 eV (3.3%), where the percentages are of those energies' mean size.", "method": "Plane-wave PAW DFT in our DFT code. rev-vdW-DF2 made the structures and vibrations, from starts that learned potentials proposed, and r²SCAN+rVV10, optB88-vdW and RPBE are single points on those structures. optB88-vdW is close kin to rev-vdW-DF2, so their agreement shows little. RPBE has no dispersion, so it binds large fragments too weakly, to the slab and to each other. A star marks what is adsorbed. Energies are electronic, with no zero-point energy unless they say so. PET-MAD ran with D3 dispersion. The slab is Ru100, with its lowest 50 atoms held, in a cell of 1.59 nm² by 25 Å, with a dipole correction. Its k-mesh is 2×2 shifted for structures and 3×3 shifted for energies, which are extrapolated from a Gaussian smearing of 0.2 eV. Each energy had a search for lower electronic states. rev-vdW-DF2's also tested for a magnet, and the other methods have spin only where it found one. In a bond or a structure the slab's atoms are marked (s) and the layer's (l), and z is from the slab's highest atom under the layer alone. Atoms count as bonded within 1.22 times the sum of their covalent radii plus 0.1 Å, and hollows of different stacking aren't told apart. Wavenumbers are with the slab held still, so by the reduced mass the stretch of a bond to one of its atoms is too low, by up to about half where that atom is much the lighter. The layer is held still too, so the stretch of a heavy atom's bond to one of its light atoms can be several times too low. The layer's copies are spectators, and whatever the equation names is added to them. Every structure has that same count, which stay whole on the slab but are arranged anew, and its energy is taken against the layer alone, as its own search arranged it, which needn't be the lowest way. What is added can squeeze the spectators into the rest of a small cell, which can cost more than on a wide face at this coverage. Only a metal atom that is added, bare or in a complex, may bond to spectators, and not if one of its ligands is their like. Any other bond to one counts as another species, and so as another step. Whether such a layer would form, or last at a process's temperature, isn't tested here. Each reactant and product is at its lowest found, in a cell of its own with the whole layer.", "the_layer_alone_in_rev-vdW-DF2": {"copies_by_their_bonds": {"C to 1 Ru (×2); C to 2 Ru; C to 3 Ru; H to 1 Ru (×2)": 1, "C to 1 Ru (×3); C to 3 Ru": 1}}, "search": "The learned potential PET-MAD began 18 scans and 40 guesses with the bonds half made, tried tops in 64 further arrangements of the spectators, and refined the lowest. DFT tried 3 of its lowest paths, and a lower one may exist. Moves between sites, of the spectators too, are taken to be faster than the step.", "known_errors": ["Against 15 barriers of small molecules on Ru, Rh, Ir and NiAl, derived from measurements (three are those of functionals that match molecular beams, one of them RPBE), the mean absolute error was 0.41 eV (46% of the mean size) in rev-vdW-DF2, 0.50 (55%) in r²SCAN+rVV10, 0.35 (39%) in optB88-vdW and 0.16 (18%) in RPBE. On average rev-vdW-DF2 put the 7 from the gas 0.56 eV (77%) too low, the 5 splittings on the surface 0.29 eV (31%) too low and the 3 recombinations 0.28 eV (22%) too high. In rev-vdW-DF2, 29 differences between them of over 0.2 eV (0.87 on average) were 58% off, and 86% had the right sign. So rev-vdW-DF2 missed our pass mark (0.2 eV and 25%, with differences under 50% off and 85% right in sign). RPBE met it. Trends between faces are barely tested. No measured case had a halogen, a precursor or a large ligand, or was on Mo or a silicide.", "That check is of clean faces. Among spectators only two values were checked, water's binding among O on Ru and CO's barrier to burning among O on Rh (with 0.44 of a layer, against the measured 0.5), and the mean absolute error was 0.18 eV (20% of the mean size) in rev-vdW-DF2, 0.33 (37%) in r²SCAN+rVV10, 0.18 (21%) in optB88-vdW and 0.27 (30%) in RPBE. These are too few for a pass.", "A lower arrangement may exist. A fragment that is no step's reactant has seldom had such a start.", "Of 161 random states and tops on covered faces, a search twice as long from another seed found one lower by over 0.1 eV for 29 (18%), by 1.12 eV at most, and only a higher one for 25. It found one for 1 of the 2 that had none.", "In 14 random cases with no spin in the narrower cells, VASP's r²SCAN+rVV10 gave the saddles' heights over their two ends within 0.008 eV of this program's on average (1.0% of their mean size), and 0.04 eV at worst."], "outcome": "The top is a saddle that was converged on DFT's forces, with a negative curvature along its mode. DFT relaxations from its two sides gave the structures before and after it. Those could stop at 0.05 eV/Å, so either may be a shelf and no true minimum.", "top_above_the_reactants_eV": {"covered": {"rev-vdW-DF2": 0.61, "r²SCAN+rVV10": 0.6, "optB88-vdW": 0.72, "RPBE": 0.93, "range": "0.33 eV, 46% of their mean size (0.12 eV without RPBE)"}, "clean": {"rev-vdW-DF2": 0.57, "r²SCAN+rVV10": 0.56, "optB88-vdW": 0.69, "RPBE": 0.85}}, "top_above_the_free_molecule_eV": {"covered": {"rev-vdW-DF2": -0.62, "r²SCAN+rVV10": -0.79, "optB88-vdW": -0.51, "RPBE": 0.81, "range": "1.60 eV, 234% of their mean size (0.28 eV without RPBE)", "signs": "differ, but only by RPBE's"}, "clean": {"rev-vdW-DF2": -0.86, "r²SCAN+rVV10": -1.09, "optB88-vdW": -0.79, "RPBE": 0.54}}, "rise_of_the_top_from_the_clean_face_eV": {"rev-vdW-DF2": 0.24, "r²SCAN+rVV10": 0.3, "optB88-vdW": 0.28, "RPBE": 0.26, "range": "0.06 eV, 22% of their mean size (0.06 eV without RPBE)", "signs": "agree"}, "rates": {"about": "By transition-state theory, at kT/h over the highest in free energy of the top and the two sides, with no tunnelling, diffusion or count of equivalent paths. Where two fragments meet, a constant is per site, and is to be multiplied by both coverages. The adsorbate's atoms vibrate harmonically on a rigid slab, with imaginary modes and those under 50 cm⁻¹ raised to that, which understates the entropy of what is loosely bound. They leave out the layer's own vibrations and the entropy of its arrangements. The products apart have no energy here, so no rise to them is counted.", "°C": [200, 300, 400], "forward": {"rev-vdW-DF2_zero_point_change_to_the_top_eV": -0.16, "rev-vdW-DF2_prefactor_over_the_top_at_300_°C_per_s": "1.4e+12", "log10_rate_constant_per_s": {"rev-vdW-DF2": [7.3, 8.2, 8.8], "r²SCAN+rVV10": [7.5, 8.3, 8.9], "optB88-vdW": [6.1, 7.2, 8.0], "RPBE": [3.9, 5.4, 6.5], "range": [3.6, 2.9, 2.4], "range_without_RPBE": [1.4, 1.1, 0.9]}}, "from_the_gas": {"about": "Of an ideal gas that is trapped at every collision, and then either leaves or takes this step, on 15 sites a nm². It assumes a free way to where the path begins, which may be a ready hole in the layer, so the real chance may be orders of magnitude lower.", "collisions_per_site_and_s_at_10_Pa": [9400.0, 8600.0, 7900.0], "log10_chance_per_collision_if_the_way_in_is_free": {"rev-vdW-DF2": [0.0, 0.0, -0.1], "r²SCAN+rVV10": [0.0, 0.0, 0.0], "optB88-vdW": [0.0, -0.1, -0.4], "RPBE": [-12.5, -11.1, -10.1], "range": [12.5, 11.1, 10.1], "range_without_RPBE": [0.0, 0.1, 0.4]}}}, "in_rev-vdW-DF2": {"apart": {"(CH3)3CNH2*": "N to 1 Ru", "H*": "H to 3 Ru"}, "along_the_path": {"before": {"eV_against_the_top_on_the_structures_mesh": -0.61, "parting_C6–H7_Å": 1.11, "bonded": "N to 1 Ru"}, "top": {"eV_against_the_top_on_the_structures_mesh": 0.0, "parting_C6–H7_Å": 1.54, "bonded": "C to 1 Ru; H to 1 Ru; N to 1 Ru"}, "after": {"eV_against_the_top_on_the_structures_mesh": -0.75, "parting_C6–H7_Å": 2.88, "bonded": "C to 2 Ru; H to 3 Ru; H to 1 Ru; N to 1 Ru"}}, "at_the_top": {"bonds_to_the_slab_Å": {"C6–Ru(s)": [2.31], "H7–Ru(s)": [1.7], "N14–Ru(s)": [2.21]}, "own_bonds_Å": {"C1–C5": 1.53, "C5–C6": 1.53, "C5–C10": 1.54, "C5–N14": 1.5}, "bader_charge_e": -0.09, "bader_charges_e": {"C1": 0.0, "C5": 0.33, "C6": -0.17, "C10": 0.01, "N14": -0.96}, "work_function_eV": {"the_layer_alone": 4.05, "with_it": 3.58}, "wavenumbers_cm-1": "991i 65 81 98 128 192 212 235 285 345 351 401 411 501 557 566 730 750 884 896 924 969 1000 1043 1071 1094 1160 1211 1294 1345 1363 1382 1400 1421 1441 1447 1553 1715 2837 2911 2928 2948 2978 2994 3006 3012 3266 3360", "to_the_nearest_spectators_Å": ["H8–H(l) 2.60", "H3–H(l) 2.81"], "structure_Å": "C1 0.00 0.00 3.22; H2 0.94 -0.19 3.76; H3 0.05 -0.57 2.27; H4 -0.83 -0.40 3.81; C5 -0.20 1.49 2.97; C6 -1.51 1.81 2.26; H7 -1.59 0.67 1.22; H8 -2.36 1.36 2.81; H9 -1.68 2.90 2.24; C10 -0.17 2.24 4.32; H11 -0.27 3.33 4.16; H12 0.78 2.05 4.86; H13 -1.00 1.91 4.96; N14 0.95 1.99 2.13; H15 1.01 3.02 2.22; H16 1.83 1.62 2.51; Ru(s) -1.66 1.80 -0.04; Ru(s) 1.06 1.79 -0.07; H(l) -4.35 -0.30 2.96; H(l) 1.33 -3.03 1.80"}}, "notes": ["Some of the clean face's values are from a cell of another width."], "doubts": ["The barrier to getting through the layer from the gas has no estimate here, and may be what limits this step."], "run_times": ["a search for a fragment's layers with the learned potential PET-MAD (212 atoms): 4,407 s on 16 vCPUs (AMD EPYC).", "anneals by molecular dynamics, and relaxations with a learned potential, and not DFT (132 atoms): 113 s on one shared H100.", "relaxations with a learned potential, and not DFT (132 atoms): 1 s on one shared H100.", "rev-vdW-DF2 relaxation of a slab in our DFT code, 4 runs (132 atoms): 158 to 423 s each on 16 vCPUs (AMD EPYC).", "a run of our DFT code that needed more memory (132 atoms): 815 s on 16 vCPUs (AMD EPYC).", "rev-vdW-DF2 single point on a slab in our DFT code, with a search for lower electronic states (132 atoms): 463 s on 32 vCPUs (AMD EPYC).", "a search for a fragment's poses with the learned potential PET-MAD (116 atoms): 797 s on 16 vCPUs (AMD EPYC).", "a search for a step's saddles with the learned potential PET-MAD, 2 runs (116 to 148 atoms): 795 to 844 s each on 16 vCPUs (AMD EPYC, Intel Xeon).", "a search for a fragment's poses among spectators with the learned potential PET-MAD (148 atoms): 626 s on 16 vCPUs (AMD EPYC).", "rev-vdW-DF2 search for a saddle and its ends in our DFT code, with the learned potential PET-MAD choosing the steps (148 atoms): 1,901 s on 16 vCPUs (AMD EPYC).", "r²SCAN+rVV10 single point on a slab in our DFT code, with a search for lower electronic states, 2 runs (132 to 148 atoms): 349 to 652 s each on 16 vCPUs (AMD EPYC, Intel Xeon).", "optB88-vdW single point on a slab in our DFT code, with a search for lower electronic states, 2 runs (132 to 148 atoms): 102 to 241 s each on 16 vCPUs (AMD EPYC, Intel Xeon).", "RPBE single point on a slab in our DFT code, with a search for lower electronic states, 2 runs (132 to 148 atoms): 89 to 103 s each on 16 vCPUs (AMD EPYC).", "rev-vdW-DF2 single point on a slab in our DFT code, with a search for lower electronic states, 2 runs (132 to 148 atoms): 83 to 1,756 s each on 16 vCPUs (AMD EPYC, Intel Xeon).", "rev-vdW-DF2 force constants of an adsorbate by finite differences in our DFT code, 3 runs (148 atoms): 1,137 to 1,547 s each on 16 vCPUs (AMD EPYC)."]}